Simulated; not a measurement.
{"formula": "Ag12Zn3Al", "space_group": "P4/mmm", "property": "Bader charges", "method": {"name": "r²SCAN, with Bader's analysis of the density", "program": "our DFT code", "known_error": "In our tests on over 100 crystals, our DFT code's and VASP's mean charges of an element differed by 0.01 e in the median, and by about 0.3 e at most, in perchlorates, where our DFT code's match a calculation with all the electrons."}, "notes": ["Sites are numbered by element in the order of the structure's list, and are given only where an element's atoms differ by 0.05 e or more.", "A Bader charge is not an oxidation state: in a salt it's usually smaller, and in an alloy it also counts how the atoms share the space.", "Our own script averages the atoms' charges, and gives any maximum of the density on a bond between two like atoms of a non-metal or metalloid to those atoms.", "Electrons between the atoms, as in an electride, count as an atom's unless the density has a maximum there."], "values": {"mean_charges_e": {"Ag": -0.17, "Zn": 0.32, "Al": 1.02}, "charges_of_unlike_sites_e": {"Ag1": -0.11, "Ag2": -0.33, "Ag3": -0.11, "Ag4": -0.11, "Ag5": -0.22}, "mean_basin_volumes_Å3": {"Ag": 17.6, "Zn": 13.8, "Al": 11.9}}, "structure": {"cell": {"a": 4.048, "c": 16.137}, "sites": [["Ag", "1a", 0, 0, 0], ["Ag", "1b", 0, 0, 0.5], ["Ag", "2g", 0, 0, 0.2491], ["Ag", "4i", 0, 0.5, 0.1245], ["Ag", "4i", 0, 0.5, 0.3747], ["Zn", "1c", 0.5, 0.5, 0], ["Zn", "2h", 0.5, 0.5, 0.2491], ["Al", "1d", 0.5, 0.5, 0.5]], "relaxed_in": "r²SCAN", "starting_structure": "a calculated one from the Alexandria database"}, "ground_state": {"method": "r²SCAN", "program": "our DFT code", "energy_above_hull_meV_per_atom": 26, "magnetic_order": "none"}, "run_times": {"this_property": ["Our DFT code, r²SCAN single point with Bader charges (16 atoms, 768 k-points): 50 s on 16 vCPUs (Intel Xeon)."]}}